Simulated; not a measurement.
{"formula": "InHf3F15", "space_group": "R-3c", "property": "electric field gradients and quadrupole couplings", "method": {"name": "r²SCAN", "program": "dft", "known_error": "In our tests on 74 crystals, 83 quadrupole couplings of various elements lay typically 10% from the measured ones, and within 25% four times in five, though small ones can be far off."}, "notes": ["The gradients are for atoms at rest. Vzz is the tensor's principal value of largest size. A coupling is the size of eQVzz/h, for the isotope's tabulated quadrupole moment Q (Stone, IAEA, INDC(NDS)-0833, 2021). A site's number counts its element's sites in the structure's order.", "Spin–orbit coupling is left out, which can move the gradients at and beside In and Hf. In our tests it moved some heavy elements' by next to nothing, and Bi's in Bi₂Se₃ by over half.", "The remaining notes are on the crystal's structure and ground state.", "The gap of a halide in r²SCAN is typically 25 to 35% too narrow, by our tests."], "values": {"sites": {"In": {"Vzz_1e21_V_per_m2": -1.11, "asymmetry": 0.0, "Vzz_axis": "along c", "isotope": "115In", "quadrupole_coupling_size_MHz": 20.6, "highest_NQR_line_MHz": 3.44}, "Hf": {"Vzz_1e21_V_per_m2": -10.4, "asymmetry": 0.63, "isotope": "177Hf", "quadrupole_coupling_size_MHz": 847, "highest_NQR_line_MHz": 174}, "F1": {"Vzz_1e21_V_per_m2": 11.8, "asymmetry": 0.13}, "F2": {"Vzz_1e21_V_per_m2": 10.2, "asymmetry": 0.08}, "F3": {"Vzz_1e21_V_per_m2": 12.0, "asymmetry": 0.11}}}, "structure": {"cell": {"a": 12.065, "c": 11.078}, "sites": [["In", "6a", 0, 0, 0.25], ["Hf", "18e", 0.4302, 0, 0.25], ["F", "18e", 0.7125, 0, 0.25], ["F", "36f", 0.0505, 0.4746, 0.6239], ["F", "36f", 0.0764, 0.1594, 0.1382]], "relaxed_in": "r²SCAN", "starting_structure": "a guess, made by putting other elements into another crystal's structure, and relaxing or resizing it with learned potentials"}, "ground_state": {"method": "r²SCAN", "program": "dft", "energy_above_hull_meV_per_atom": 0, "magnetic_order": "none"}, "notes_on_the_results": {"notes": ["By Löwdin's projections, In's p orbital along the axis of Vzz holds 0.32 electrons, and the two across it 0.32 each on average. These counts move charge from anions to cations, so they compare only between sites with like neighbours, and to about 0.03 electron. In our tests an imbalance of under 0.2 electron followed the gradient poorly."]}, "run_times": {"this_property": ["r²SCAN single point with electric field gradients (38 atoms, 100 k-points): 13 s on 16 vCPUs (AMD EPYC).", "r²SCAN single point (38 atoms, 100 k-points): 20 s on 16 vCPUs (AMD EPYC).", "Together these used 8.8 vCPU-minutes."]}}